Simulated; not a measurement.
{"formula": "CmZnPO", "space_group": "R-3m", "property": "electric field gradients and quadrupole couplings", "method": {"name": "r²SCAN", "program": "dft", "known_error": "In our tests on 74 crystals, none a known magnet or with a U, 83 quadrupole couplings lay typically 10% from the measured ones, but small ones can be far off, and in four salts with nearly degenerate d orbitals Fe's Mössbauer splittings were mostly 1.6 to 3 times too large."}, "notes": ["The gradients are for atoms at rest. Vzz is the tensor's principal value of largest size. A coupling is the size of eQVzz/h, for the isotope's tabulated quadrupole moment Q (Stone, IAEA, INDC(NDS)-0833, 2021).", "Spin–orbit coupling is left out, which can move the gradients at and beside Cm. In our tests it moved some heavy elements' by next to nothing, and Bi's in Bi₂Se₃ by over half.", "The gradients are those of the magnetic state, whose order, uneven filling of the orbitals or slight distortion can give a site a gradient or an asymmetry that the structure's symmetry forbids. Where it makes a site's atoms differ, the largest is given. An NQR line leaves out the hyperfine field of that order, which would split it.", "The remaining notes are on the crystal's structure and ground state.", "Nearly all the compounds of Cm from which the hull is built are copies of like elements' compounds, so a missing competing phase is likelier than usual.", "The gap in r²SCAN is typically 20 to 30% too narrow, by our tests.", "r²SCAN can choose the wrong magnetic order, or give one to a crystal that really has none."], "structure": {"cell": {"a": 3.945, "c": 30.802}, "sites": [["Cm", "6c", 0, 0, 0.1186], ["Zn", "6c", 0, 0, 0.3038], ["P", "6c", 0, 0, 0.3862], ["O", "6c", 0, 0, 0.1946]], "relaxed_in": "r²SCAN", "starting_structure": "a calculated one, made by putting other elements into a structure from the Materials Project or the Crystallography Open Database, with its cell estimated from like compounds, by learned potentials and a fit to DFT's volumes"}, "values": {"sites": {"Cm": {"Vzz_1e21_V_per_m2": null}, "Zn": {"Vzz_1e21_V_per_m2": 2.86, "asymmetry": 0.01, "Vzz_axis": "along c (towards a neighbouring P)", "isotope": "67Zn", "quadrupole_coupling_size_MHz": 8.43, "highest_NQR_line_MHz": 2.53}, "P": {"Vzz_1e21_V_per_m2": 0.133, "asymmetry": 0.3}, "O": {"Vzz_1e21_V_per_m2": -1.23, "asymmetry": 0.04, "isotope": "17O", "quadrupole_coupling_size_MHz": 0.76, "highest_NQR_line_MHz": 0.228}}}, "ground_state": {"method": "r²SCAN", "program": "dft", "energy_above_hull_meV_per_atom": 0, "magnetic_order": "antiferromagnetic"}, "notes_on_the_results": {"notes": ["In 10²¹ V/m², Vzz comes out as +2.57 (asymmetry 0.05) at Cm. That isn't given as a value, since the f shell may be partly filled, and this calculation can't be relied on for which of its orbitals are filled."]}, "run_times": {"this_property": ["r²SCAN single point with electric field gradients (16 atoms, 144 k-points, spin-polarised): 9 s on 16 vCPUs (AMD EPYC)."]}}